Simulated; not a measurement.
{"formula": "MgAl3SiO6(BO3)", "space_group": "Pnma", "property": "electric field gradients and quadrupole couplings", "method": {"name": "r²SCAN", "program": "dft", "known_error": "In our tests on 74 crystals, 83 quadrupole couplings of various elements lay typically 10% from the measured ones, and within 25% four times in five, though small ones can be far off."}, "notes": ["The gradients are for atoms at rest. Vzz is the tensor's principal value of largest size. A coupling is the size of eQVzz/h, for the isotope's tabulated quadrupole moment Q (Stone, IAEA, INDC(NDS)-0833, 2021). A site's number counts its element's sites in the structure's order.", "The remaining notes are on the crystal's structure and ground state.", "The gap in r²SCAN is typically 20 to 30% too narrow, by our tests."], "caution": "Some of these results are doubtful; see the notes after them.", "structure": {"cell": {"a": 10.966, "b": 5.762, "c": 10.337}, "sites": [["Mg", "4c", 0.2186, 0.25, 0.0923], ["Al", "4a", 0, 0, 0], ["Al", "4b", 0, 0, 0.5], ["Al", "4c", 0.4476, 0.25, 0.2262], ["Si", "4c", 0.2632, 0.25, 0.4338], ["B", "4c", 0.4992, 0.25, 0.7511], ["O", "4c", 0.0031, 0.25, 0.8789], ["O", "4c", 0.0224, 0.25, 0.1187], ["O", "4c", 0.1197, 0.25, 0.4746], ["O", "4c", 0.2877, 0.25, 0.2752], ["O", "4c", 0.3995, 0.25, 0.047], ["O", "8d", 0.0015, 0.5452, 0.3193], ["O", "8d", 0.1709, 0.5222, 0.9925]], "relaxed_in": "r²SCAN", "starting_structure": "a calculated one from the Materials Project"}, "values": {"sites": {"Mg": {"Vzz_1e21_V_per_m2": 0.68, "asymmetry": 0.84, "isotope": "25Mg", "quadrupole_coupling_size_MHz": 3.29, "highest_NQR_line_MHz": 0.892}, "Al1": {"Vzz_1e21_V_per_m2": 0.94, "asymmetry": 0.64, "Vzz_axis": "at 87° to its shortest bond (to O)", "isotope": "27Al", "quadrupole_coupling_size_MHz": 3.34, "highest_NQR_line_MHz": 0.938}, "Al2": {"Vzz_1e21_V_per_m2": 2.05, "asymmetry": 0.98, "isotope": "27Al", "quadrupole_coupling_size_MHz": 7.27, "highest_NQR_line_MHz": 1.93}, "Al3": {"Vzz_1e21_V_per_m2": -2.27, "asymmetry": 0.49, "Vzz_axis": "towards a neighbouring O", "isotope": "27Al", "quadrupole_coupling_size_MHz": 8.03, "highest_NQR_line_MHz": 2.31}, "Si": {"Vzz_1e21_V_per_m2": 0.75, "asymmetry": 0.8}, "B": {"Vzz_1e21_V_per_m2": 2.5, "asymmetry": 0.18, "isotope": "11B", "quadrupole_coupling_size_MHz": 2.45, "highest_NQR_line_MHz": 1.23}, "O1": {"Vzz_1e21_V_per_m2": 6.44, "asymmetry": 0.28, "isotope": "17O", "quadrupole_coupling_size_MHz": 3.99, "highest_NQR_line_MHz": 1.18}, "O2": {"Vzz_1e21_V_per_m2": -1.98, "asymmetry": 0.62, "isotope": "17O", "quadrupole_coupling_size_MHz": 1.23, "highest_NQR_line_MHz": 0.346}, "O3": {"Vzz_1e21_V_per_m2": -5.85, "asymmetry": 0.94, "isotope": "17O", "quadrupole_coupling_size_MHz": 3.62, "highest_NQR_line_MHz": 0.967}, "O4": {"Vzz_1e21_V_per_m2": 5.46, "asymmetry": 0.84, "isotope": "17O", "quadrupole_coupling_size_MHz": 3.38, "highest_NQR_line_MHz": 0.917}, "O5": {"Vzz_1e21_V_per_m2": -2.13, "asymmetry": 0.21, "isotope": "17O", "quadrupole_coupling_size_MHz": 1.32, "highest_NQR_line_MHz": 0.392}, "O6": {"Vzz_1e21_V_per_m2": 6.44, "asymmetry": 0.49, "isotope": "17O", "quadrupole_coupling_size_MHz": 3.99, "highest_NQR_line_MHz": 1.15}, "O7": {"Vzz_1e21_V_per_m2": 5.41, "asymmetry": 0.87, "isotope": "17O", "quadrupole_coupling_size_MHz": 3.35, "highest_NQR_line_MHz": 0.905}}}, "ground_state": {"method": "r²SCAN", "program": "dft", "energy_above_hull_meV_per_atom": 0, "magnetic_order": "none"}, "notes_on_the_results": {"notes": ["By Löwdin's projections, Al1's p orbital along the axis of Vzz holds 0.40 electrons, and the two across it 0.42 each on average; Al2's p orbital along the axis of Vzz holds 0.40 electrons, and the two across it 0.41 each on average; Al3's p orbital along the axis of Vzz holds 0.43 electrons, and the two across it 0.37 each on average. These counts move charge from anions to cations, so they compare only between sites with like neighbours, and to about 0.03 electron. In our tests an imbalance of under 0.2 electron followed the gradient poorly.", "Where the asymmetry is near 1, Vzz's sign and axis say little."]}, "run_times": {"this_property": ["r²SCAN single point with electric field gradients (60 atoms, 60 k-points): 17 s on 16 vCPUs (AMD EPYC).", "r²SCAN single point (60 atoms, 60 k-points): 28 s on 16 vCPUs (AMD EPYC).", "Together these used 12 vCPU-minutes."]}}